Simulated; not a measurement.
{"formula": "Pt2Si", "space_group": "I4/mmm", "property": "electron–phonon coupling and superconductivity", "method": {"name": "Harmonic phonons and their coupling to the electrons by linear response in PBEsol, with spin–orbit coupling, and then the isotropic Eliashberg equations, with an assumed μ* of 0.13, the conventional value (arXiv:cond-mat/9604124), which we take at the phonons' root mean square energy", "program": "dft", "known_error": "In our tests on 11 heavy superconductors it gave 0.4 to 3.4 times the measured transition temperatures, and typically 0.8 times."}, "notes": ["The mesh of phonons stands for a supercell 12 Å wide. The electrons' smearing of 0.4 eV, with which the phonons were calculated, can hide a weak charge-density wave.", "The anisotropic transition temperature is from equations that let the gap vary over the Fermi surface, and follow the density of states away from the Fermi level.", "A transition temperature of zero means that none was found down to 0.1 K.", "It's in PBEsol since the DFT code's linear response in r²SCAN doesn't take spin–orbit coupling."], "caution": "Some of these results are doubtful; see the notes after them.", "structure": {"cell": {"a": 3.945, "c": 5.952}, "sites": [["Pt", "4d", 0, 0.5, 0.25], ["Si", "2a", 0, 0, 0]], "relaxed_in": "r²SCAN", "starting_structure": "a measured one from the Crystallography Open Database"}, "values": {"electron_phonon_coupling_lambda": 0.27, "lambda_by_the_element_that_moves": {"Pt": 0.22, "Si": 0.05}, "three_lowest_branches_share_of_lambda_percent": 72, "most_strongly_coupled_share_of_the_zone_that_gives_half_of_lambda_percent": 32, "superconducting_temperature_K": 0.0, "superconducting_temperature_at_other_mu_star_K": {"0.10": 0, "0.16": 0}, "superconducting_temperature_anisotropic_K": 0.13, "sommerfeld_coefficient_with_phonon_enhancement_mJ_per_K2_per_mol_of_formula_units": 2.4, "states_of_both_spins_at_fermi_level_per_eV_per_atom": 0.26, "plasma_energy_eV": 6.7, "root_mean_square_fermi_speed_1e6_m_per_s": 0.99, "coupling_weighted_logarithmic_mean_phonon_energy_meV": 12, "coupling_weighted_root_mean_square_phonon_energy_meV": 20, "lambda_times_mean_square_phonon_energy_meV2": 110, "phonon_energy_below_which_half_of_lambda_lies_meV": 9.8, "highest_phonon_energy_meV": 54}, "ground_state": {"method": "r²SCAN", "program": "dft", "energy_above_hull_meV_per_atom": 0, "magnetic_order": "none"}, "notes_on_the_results": {"notes": ["The values aren't for the structure given, but for the one to which it relaxes again in PBEsol without spin–orbit coupling, where its volume is 1.0% smaller.", "With an eighth of the points on the mesh for the Fermi surface, λ comes out 1% lower. The full mesh's density of states is within 3% of the converged one. The phonons' own mesh wasn't refined. The phonons were calculated directly at none of the wavevectors that would double the primitive cell, so an instability there could be missed."]}, "run_times": {"this_property": ["PBEsol single point (3 atoms, 200 k-points): 3 s on 4 vCPUs (AMD EPYC).", "PBEsol relaxation, 2 runs (3 atoms, 7 steps): 6 s (800 k-points) and 11 s (17×17×17 k-mesh) on 4 vCPUs (AMD EPYC).", "PBEsol+SOC DFPT electron–phonon coupling with its ground state, Boltzmann resistivity and Eliashberg equations (3 atoms, 9×9×9 k-mesh, 3×3×3 q-mesh, 26×26×26 fine k- and q-mesh): 21 min on 60 vCPUs (Intel Xeon).", "Together these used 21 vCPU-hours."]}}